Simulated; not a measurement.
{"material": "ZrO2 with Gd on 12.5% of the cation sites and compensating vacancies on 3.12% of the O sites, as a (001) film at 0% biaxial strain", "series": ["ZrO2 with 2n Gd on cation sites and n anion vacancies, in a cell of 32 formula units, as a (001) film at 0% strain: the number n changes", "Fluorite oxides with 4 Gd on cation sites and 2 anion vacancies, in a cell of 32 formula units, as a (001) film at 0% strain: the host changes", "ZrO2 with 4 X on cation sites and 2 anion vacancies, in a cell of 32 formula units, as a (001) film at 0% strain: the element X changes", "ZrO2 with 4 Gd on cation sites and 2 anion vacancies, in a cell of 32 formula units, as a (001) film: the strain changes"], "method": "Plane-wave PAW DFT in our DFT code, with static nuclei, in a neutral periodic cell of 32 formula units, Zr28Gd4O62. Structures were searched with the learned potential PET-MAD, which also proposed the steps, and relaxed on r²SCAN+rVV10's forces at the k-point (¼, ¼, ¼). Values in r²SCAN, PBEsol and LDA are each relaxed again in that functional, on its own lattice, and HSE06's are single points on the r²SCAN+rVV10 structures. Energies, gaps and charges are taken on four k-points that include Γ, after a search for lower electronic states, which also tries spin in the main method, and in the others if the gap is narrow. A gap is between the last filled and the first empty level there, a defect's included. The smooth cutoff is centred at 570 eV, or 510 eV in HSE06. The film is a bulk cell with no surfaces, whose plane is held at this strain from the same composition's stress-free polar phase (positive is tensile). It can stretch and shear out of that plane. The polar phase's long axis is a, its polar and spacer layers alternate along b, and its polar axis is c. Space groups are those of the pure oxides. The starting state was tested for a plateau by relaxing its atoms further, towards 0.001 eV/Å, and then its cell if they moved, and any fall of over 0.5 meV per formula unit was kept. The reversed states and any minimum on a route weren't tested so. The cations are in one fixed quasi-random arrangement. The 4f shell of Gd is held in the core. Coordinations are Hoppe's effective ones, with their weighted bond lengths. The dopants' and vacancies' sites aren't searched again in the reversed state, so it can differ in energy. Uniform reversal is a climbing elastic band on which the rows of anions along c are held in step, as is the ions' net shift along a and b. The atoms are otherwise free. A barrier is its top over the starting state. That top wasn't tested for a second unstable direction, so a lower way may lie beside it. The polarisation is half the charge that a reversal moves along c, by Berry phases. Those phases, and the images' and the reversed state's energies, are at (¼, ¼, ¼). The steepest slope is the field along c at which the band's own path would run downhill throughout. Nothing is relaxed in a field, so it only estimates the intrinsic coercive field. Real films switch by nuclei and moving walls, at lower fields.", "known_errors": ["The checks against measurements give mean differences, for r²SCAN+rVV10 unless another method is named. Our marks were set beforehand. A value's is in brackets, and changes between compositions or stresses have to be within 50% of their size, with 80% going the right way.", "The polarisation by the tetragonal route, against spontaneous ones inferred from Y-doped HfO2 films: 12% off on 3 values (mark 20%). This met our marks.", "That polarisation, against √3 times the remanent one of (111) HfO2 films with Ce, Y or Zr: 2.1 times as large on 5 values (mark 20%); the changes are 46% off; 2 of 2 go the right way. This missed our marks. A remanent value counts only the part of a film that is polar and switches.", "The steepest slope of a uniform reversal's energy against its polarisation, on the route where it's least, against the coercive fields along c of (111) HfO2 films with Ce, Y or Zr: 7.7 times as large on 5 values (mark 50%). This missed our marks. Films switch by nuclei and moving walls.", "Barriers have no measured values. Other dopants weren't checked, nor the effects of vacancies or strain.", "VASP's r²SCAN+rVV10 differs by 4% on 22 barriers (of 74 meV per formula unit on average).", "In undoped crystals, on 24 barriers (of 106 meV per formula unit on average), the differences from the RPA are 5% for r²SCAN+rVV10, 7% for r²SCAN, 5% for PBEsol, 9% for LDA and 12% for HSE06.", "The free path is searched twice, the second time harder, and the lower sound one is kept. ", "Our DFT code warns that the Berry phases' mesh is coarse, but 2×2×4 k-points changed 15 polarisations by 0.3% at most.", "Another quasi-random arrangement of the dopants changed 48 uniform barriers by 11% on average, and 37 meV per formula unit at most."], "doubts": ["Some of these results are doubtful; see the notes after them."], "starting_state": {"r²SCAN+rVV10": {"a_b_c_A": [5.293, 5.11, 5.168], "angles_deg": [89.4, 89.8, 90.0], "volume_per_cation_site_A3": 34.94, "by_element": {"Gd": {"coordination": 6.9, "bond_A": 2.331, "bader_charge_e": 2.21}, "Zr": {"coordination": 6.5, "bond_A": 2.137, "bader_charge_e": 2.68}, "O": {"coordination": 3.3, "bond_A": 2.15, "bader_charge_e": -1.35}}, "mean_anion_shifts_from_fluorite_A": {"tetragonal_along_a": 0.311, "polar_along_c": 0.24, "antipolar_along_c": 0.232}, "mean_stress_in_the_plane_GPa": 0.0}, "gap_eV": {"r²SCAN+rVV10": 3.91, "HSE06": 5.01}}, "uniform_reversal": {"by the tetragonal structure": {"motion": "The threefold oxygens go back through their fluorite sites, and the same layers end polar.", "no_band_to_a_reversed_state": "In r²SCAN+rVV10 the reversed state relaxed to a structure nearer to the tetragonal phase. It ended 0.24 Å rms from the pure tetragonal phase, with 2 atoms over 0.7 Å from its sites, and 14% of the way to the antipolar phase.", "r²SCAN+rVV10": {"tetragonal_minimum": "a distorted one, in which only 48% of the Hf and Zr that could have eight bonds keep them", "anions'_mean_travel_against_the_cations_A": 0.228, "effective_charge_of_an_anion_over_that_travel_e": -2.01, "images": {"charge_switched_uC_per_cm2": [0.0, 6.1, 13.4, 19.5, 27.4, 35.1, 40.8], "energy_meV_per_formula_unit": [0.0, 3.7, 8.0, 4.8, -7.0, -20.0, -25.1], "largest_force_left_eV_per_A": 0.06}}, "top": {"r²SCAN+rVV10": {"a_b_c_A": [5.293, 5.11, 5.16], "angles_deg": [89.9, 90.0, 90.0], "volume_per_cation_site_A3": 34.89, "by_element": {"Gd": {"coordination": 7.2, "bond_A": 2.342, "bader_charge_e": 2.22}, "Zr": {"coordination": 6.3, "bond_A": 2.136, "bader_charge_e": 2.68}, "O": {"coordination": 3.2, "bond_A": 2.152, "bader_charge_e": -1.35}}, "mean_anion_shifts_from_fluorite_A": {"tetragonal_along_a": 0.274, "polar_along_c": 0.156, "antipolar_along_c": 0.136}, "mean_stress_in_the_plane_GPa": 0.7}, "gap_eV": {"r²SCAN+rVV10": 4.13, "HSE06": 5.23}}}, "with the layers changing roles": {"motion": "The spacer layers turn polar as the polar ones turn into spacers. Halfway is the Pbcn structure, or the tetragonal one where the antipolar shift vanishes.", "no_band_to_a_reversed_state": "In r²SCAN+rVV10 the reversed state relaxed to a structure nearer to the tetragonal phase. It ended 0.24 Å rms from the pure tetragonal phase, with 2 atoms over 0.7 Å from its sites, and 14% of the way to the antipolar phase."}, "across the cation planes": {"motion": "The threefold oxygens go on through a plane of cations, by the Pbcm structure. That moves charge the opposite way to the other two routes.", "no_band_to_a_reversed_state": "In r²SCAN+rVV10 the reversed state relaxed to a structure nearer to the tetragonal phase. It ended 0.27 Å rms from the pure tetragonal phase, with 1 atom over 0.7 Å from its sites, and 21% of the way to the polar phase."}}, "notes_on_the_results": {"doubts": ["Of two searches for the stress-free polar phase, before any neutral vacancy was added, the less distorted cell was kept, which lay 16% of the way to another phase or variant. The other, at 45%, was 22 meV per formula unit lower in r²SCAN+rVV10."]}, "run_times": ["tighter r²SCAN+rVV10 relaxations of the phases in our DFT code, 6 runs (94 atoms): 67 to 154 s each on 8 vCPUs (AMD EPYC 9755, Intel Xeon).", "one route's r²SCAN+rVV10 relaxations and elastic bands in our DFT code, with starts and steps from PET-MAD, 3 runs (94 atoms): 372 to 1,139 s each on 8 vCPUs (AMD EPYC 9755).", "r²SCAN+rVV10 single points in our DFT code, with a search for lower electronic states and Bader charges (94 atoms): 1,341 s on 8 vCPUs (AMD EPYC 9755).", "the phases, bands and saddle relaxed again in r²SCAN, in our DFT code, with steps from PET-MAD (94 atoms): 488 s on 8 vCPUs (AMD EPYC 9755).", "tighter r²SCAN relaxations of the phases in our DFT code (94 atoms): 293 s on 8 vCPUs (AMD EPYC 9755).", "r²SCAN single points in our DFT code, with a search for lower electronic states (94 atoms): 424 s on 8 vCPUs (AMD EPYC 9755).", "the phases, bands and saddle relaxed again in PBEsol, in our DFT code, with steps from PET-MAD (94 atoms): 313 s on 8 vCPUs (AMD EPYC 9755).", "tighter PBEsol relaxations of the phases in our DFT code (94 atoms): 198 s on 8 vCPUs (AMD EPYC 9755).", "PBEsol single points in our DFT code, with a search for lower electronic states (94 atoms): 243 s on 8 vCPUs (AMD EPYC 9755).", "the phases, bands and saddle relaxed again in LDA, in our DFT code, with steps from PET-MAD (94 atoms): 362 s on 8 vCPUs (AMD EPYC 9755).", "tighter LDA relaxations of the phases in our DFT code (94 atoms): 182 s on 8 vCPUs (AMD EPYC 9755).", "LDA single points in our DFT code, with a search for lower electronic states (94 atoms): 248 s on 8 vCPUs (AMD EPYC 9755).", "HSE06 single points in our DFT code, with a search for lower electronic states (94 atoms): 46 s on one H100.", "r²SCAN+rVV10 single points in our DFT code, with a search for lower electronic states and Berry phases (94 atoms): 364 s on 8 vCPUs (AMD EPYC 9755)."]}